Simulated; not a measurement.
{"reaction": "Ir(thd)(cod) + H2 → IrH(cod) + Hthd", "what": "Exchange of thd in (1,5-cyclooctadiene)(2,2,6,6-tetramethyl-3,5-heptanedionato)iridium with H2, in the gas", "ligands": {"thd": "2,2,6,6-tetramethyl-3,5-heptanedionato", "cod": "1,5-cyclooctadiene"}, "about": "Each species is calculated as one uncharged molecule in vacuum, in its lowest form found, whatever its form in a real solid, liquid or vapour. Molecules are chosen to fill series, and some have never been made.", "series": ["Exchange of X in Ir(cod)X with H2, in the gas"], "method": {"program": "The DFT code, in Gaussian basis sets, with all electrons and scalar relativity (X2C).", "structures": "Shapes, conformers and spins were searched with the learned potential OrbMol-v2. The lowest few of each spin were then relaxed in PBE0-D3(BJ), which also gave the harmonic vibrations. That used x2c-TZVPPall on C and H, and the energies' basis on other atoms.", "energies": "Single points on those structures, each with a search for lower electronic states, in x2c-TZVPPall (quadruple zeta from K on) with added diffuse functions, and with no counterpoise correction. Open shells are unrestricted, and so is a singlet where that lowers it. Each species has the spin that is lowest in ωB97M-V, which is the main method. ωB97M(2) is a double hybrid. Its second-order term can fail badly for a partly filled d shell, above all in the first row.", "thermal_terms": "An ideal gas at 1 bar, of rigid rotors with PBE0-D3(BJ)'s unscaled harmonic vibrations. The entropy of modes under about 100 cm⁻¹ is damped by Grimme's formula. Only one conformer counts, so entropies and free energies of floppy molecules are rough. All the methods share these terms, and the spin–orbit shift.", "charges_and_bond_orders": "Intrinsic charges and spin populations come from the DFT code's own form of intrinsic atomic orbitals, and bond orders are Wiberg–Mayer indices in similar orbitals.", "spin_orbit_coupling": "Its shift is that of self-consistent two-component PBE0, in a triple-zeta basis with spin–orbit core potentials on heavy atoms. A light degenerate radical has its first-order lowering instead, and a free F, Cl or Br atom has its hydride's shift plus that lowering (an atom's from the DFT code's built-in PBE atom)."}, "check_against_measurements": "This reaction counts as unchecked, as the check had too few cases like it. On 30 measured exchange enthalpies (nearly all the mean, per ligand, of replacing all of a centre's halides, methyls or hydrides with HF or water), ωB97M-V is off by a mean of 5 kJ/mol (11%), and passes the marks that were set beforehand.", "check_of_the_search": "Of 139 random reactions that were searched again, with 2.5 times the effort and other random starts, 0 of 263 species and 2 of 32 saddles came out over 4 kJ/mol lower. The largest fall in a barrier was 41 kJ/mol (13%). The reaction enthalpies moved by a mean of 0.1 kJ/mol (0.04%). That leaves out 1 whose repeat hadn't ended.", "products_less_reactants": {"enthalpy_at_298_K_kJ_per_mol": {"ωB97M-V": 192.5, "PBE0-D3(BJ)": 179.9, "r²SCAN-D4": 194.2, "ωB97M(2)": 208.6}, "agreement": "The 4 values agree on its sign. They span 29 kJ/mol, or 15% of ωB97M-V's.", "its_parts_kJ_per_mol": {"ωB97M-V electronic energy": 185.7, "spin–orbit shift": -2.3, "PBE0-D3(BJ) zero-point energy": 16.4, "heating to 298 K": -7.3}, "PBE0-D3(BJ)_entropy_at_298_K_J_per_mol_K": 93, "ωB97M-V_Gibbs_energy_at_1_bar_kJ_per_mol": {"298 K": 165, "500 K": 144, "700 K": 125}, "D3(BJ)_dispersion's_part_of_PBE0's_value_kJ_per_mol": 21.0}, "barrier": {"path": "One step, in the reactant's spin, in which one molecule of the co-reactant binds to the centre, and passes a hydrogen to the leaving ligand's donor atom. No other mechanism was searched, and one may be faster. Oxidative addition followed by reductive elimination, a common path on a centre with d electrons to spare, wasn't searched.", "search": "It's the lowest found in 40 tries with the learned potential OrbMol-v2, refined in ωB97M-V. Only the potential's own saddle, which lies close by, was followed downhill to both sides.", "check_against_measurements": "This kind of step is unchecked, as the check had no such case. A check on 9 measured activation energies (of β-hydride elimination from alkyls of B, Al and Ga, and of the decay of SiH4, Si2H6 and GeH4) missed its marks, as only 5 gave a saddle in PBE0. With ωB97M-V added for such saddles, 9 of the same cases give one, and ωB97M-V is off by a mean of 10 kJ/mol (6.3%), and most on Si2H6, whose saddle lies under its products. Its changes between like molecules are 83% off, and too few are clear for a verdict.", "notes": ["PBE0-D3(BJ) gave no saddle here that could be followed down to both sides, so for this barrier the structures and vibrations of the saddle and the reactants are ωB97M-V's.", "In enthalpy the saddle lies below the separate products, so parting those takes more than this barrier."], "from_the_separate_reactants_to_the_saddle_without_tunnelling": {"enthalpy_at_298_K_kJ_per_mol": {"ωB97M-V": 117.3, "PBE0-D3(BJ)": 101.3, "r²SCAN-D4": 105.8, "ωB97M(2)": 122.3}, "agreement": "The 4 values agree on its sign. They span 21 kJ/mol, or 18% of ωB97M-V's.", "its_parts_kJ_per_mol": {"ωB97M-V electronic energy": 114.0, "spin–orbit shift": 0.3, "ωB97M-V zero-point energy": 8.9, "heating to 298 K": -6.0}, "ωB97M-V_entropy_at_298_K_J_per_mol_K": -100, "ωB97M-V_Gibbs_energy_at_1_bar_kJ_per_mol": {"298 K": 147, "500 K": 169, "700 K": 193}, "D3(BJ)_dispersion's_part_of_PBE0's_value_kJ_per_mol": -4.7}, "saddle_in_ωB97M-V_with_PBE0's_charges_and_orders": {"imaginary_wavenumber_cm⁻¹": 707, "breaking": [{"bond": "H–H", "length_Å": 0.945, "order": 0.48}, {"bond": "Ir–O", "length_Å": 3.053, "order": 0.05}], "forming": [{"bond": "O–H", "length_Å": 1.398, "order": 0.25}, {"bond": "Ir–H", "length_Å": 1.708, "order": 0.32}], "moving_hydrogen's_intrinsic_charge_e": 0.18, "centre's_intrinsic_charge_e": 0.6, "atoms_Å": "Ir 0.000 0.000 0.000; C -5.184 -0.216 -2.542; C -4.968 0.876 -1.487; C -4.718 2.220 -2.185; C -6.218 0.991 -0.617; C -3.685 0.532 -0.716; O -2.661 0.423 -1.436; C -3.728 0.374 0.689; C -2.677 0.410 1.598; C -2.966 0.325 3.105; C -4.442 0.158 3.458; C -2.439 1.608 3.761; C -2.188 -0.884 3.646; O -1.434 0.577 1.356; H -4.316 -0.300 -3.192; H -6.057 0.026 -3.150; H -5.358 -1.185 -2.071; H -5.585 2.488 -2.790; H -4.555 3.015 -1.454; H -3.844 2.162 -2.830; H -6.458 0.049 -0.122; H -6.114 1.767 0.142; H -7.067 1.256 -1.249; H -4.709 0.340 1.121; H -5.037 1.013 3.135; H -4.541 0.078 4.541; H -4.865 -0.747 3.019; H -2.585 1.556 4.841; H -2.973 2.483 3.387; H -1.378 1.739 3.558; H -2.543 -1.811 3.192; H -2.327 -0.959 4.726; H -1.125 -0.786 3.437; C 2.344 1.959 -0.338; C 2.011 1.391 -1.726; C 1.270 0.074 -1.655; C 1.641 -1.016 -0.828; C 2.881 -1.002 0.057; C 2.559 -0.539 1.485; C 1.425 0.458 1.532; C 1.306 1.568 0.696; H 3.329 1.629 -0.007; H 2.395 3.047 -0.394; H 2.920 1.293 -2.330; H 1.366 2.097 -2.251; H 0.721 -0.162 -2.561; H 1.342 -2.003 -1.163; H 3.305 -2.006 0.095; H 3.649 -0.373 -0.393; H 3.450 -0.124 1.970; H 2.258 -1.402 2.080; H 0.857 0.474 2.457; H 0.634 2.355 1.021; H -0.978 -1.063 -0.912; H -1.584 -0.340 -0.977"}}, "rates": {"method": "Transition-state theory for this one path, with no tunnelling or recrossing, for a free precursor molecule in 100 Pa of the co-reactant. It's capped where the step or its reverse would outrun the collisions of hard spheres 5 Å across. Oxidative addition followed by reductive elimination, a common path on a centre with d electrons to spare, wasn't searched. It's the forward rate alone, in the high-pressure limit, so a small molecule at a reactor's pressure can be far slower, and a surface far faster. The rates aren't checked against measurements, and an error of 10 kJ/mol changes one 8-fold at 300 °C. The methods share their entropies, whose error can be tenfold too, and isn't in the spread.", "200 °C": {"log10_of_the_rate_per_s": {"ωB97M-V": -9.7, "PBE0-D3(BJ)": -8.3, "r²SCAN-D4": -9.9, "ωB97M(2)": -11.5}, "spread_across_methods_in_powers_of_ten": 3.2, "in_ωB97M-V": {"set_by": "the products' parting", "ΔH_kJ_per_mol": 188, "log10_of_the_prefactor_of_exp(−ΔH/RT)_per_s": 11.1}}, "300 °C": {"log10_of_the_rate_per_s": {"ωB97M-V": -6.1, "PBE0-D3(BJ)": -4.8, "r²SCAN-D4": -6.2, "ωB97M(2)": -7.5}, "spread_across_methods_in_powers_of_ten": 2.6, "in_ωB97M-V": {"set_by": "the saddle", "ΔH_kJ_per_mol": 114, "log10_of_the_prefactor_of_exp(−ΔH/RT)_per_s": 4.3}}, "400 °C": {"log10_of_the_rate_per_s": {"ωB97M-V": -4.6, "PBE0-D3(BJ)": -3.3, "r²SCAN-D4": -3.7, "ωB97M(2)": -5.0}, "spread_across_methods_in_powers_of_ten": 1.6, "in_ωB97M-V": {"set_by": "the saddle", "ΔH_kJ_per_mol": 113, "log10_of_the_prefactor_of_exp(−ΔH/RT)_per_s": 4.2}}}, "species": [{"species": "Ir(thd)(cod)", "name": "(1,5-cyclooctadiene)(2,2,6,6-tetramethyl-3,5-heptanedionato)iridium", "formula": "C19H31IrO2", "spin": "singlet", "spins_tried": ["singlet", "triplet"], "starts_relaxed": {"by the learned potential": 62, "by DFT, until clearly higher": 4}, "in_PBE0-D3(BJ)": {"bonds_to_the_centre": [{"ligand": "thd", "count": 1, "binds": "by 2 of its 2 possible donor atoms", "distances_Å": {"Ir–O": [2.031, 2.031]}, "sum_of_those_bonds'_orders": 0.74, "ligand's_intrinsic_charge_e": -0.47}, {"ligand": "cod", "count": 1, "binds": "by 4 of its 4 possible donor atoms", "distances_Å": {"Ir–C": [2.08, 2.08, 2.092, 2.093]}, "sum_of_those_bonds'_orders": 2.37, "ligand's_intrinsic_charge_e": -0.27}], "angles_degrees": {"O–Ir–O": [90], "O–Ir–cod": [135]}, "centre's_charge_e": {"intrinsic": 0.74, "Bader": 0.79}, "dipole_moment_D": 1.79, "highest_filled_level_eV": -5.59, "orbital_gap_eV": 4.32, "zero_point_energy_kJ_per_mol": 1225.9, "entropy_at_298_K_J_per_mol_K": 659, "strongest_harmonic_infrared_bands_[cm⁻¹,km/mol]": [[1460, 127], [1574, 493], [1618, 536], [3048, 150], [3122, 230]], "atoms_Å": "Ir 0.000 0.000 0.000; C -3.794 -1.285 -2.506; C -3.988 -0.013 -1.674; C -3.775 1.216 -2.563; C -5.405 0.010 -1.118; C -2.903 0.004 -0.600; O -1.724 -0.022 -1.073; C -3.232 0.046 0.756; C -2.335 0.071 1.824; C -2.830 0.111 3.268; C -4.347 0.123 3.398; C -2.259 1.376 3.917; C -2.273 -1.124 3.981; O -1.068 0.063 1.726; H -2.791 -1.319 -2.930; H -4.520 -1.307 -3.321; H -3.941 -2.178 -1.895; H -4.501 1.212 -3.379; H -3.908 2.139 -1.994; H -2.772 1.215 -2.989; H -5.610 -0.860 -0.491; H -5.599 0.913 -0.534; H -6.115 -0.006 -1.946; H -4.279 0.060 1.000; H -4.790 0.999 2.921; H -4.616 0.152 4.456; H -4.800 -0.773 2.967; H -2.548 1.413 4.970; H -2.642 2.274 3.427; H -1.172 1.386 3.852; H -2.665 -2.043 3.538; H -2.562 -1.105 5.034; H -1.186 -1.149 3.918; C 2.725 1.342 0.033; C 2.083 1.679 -1.315; C 0.992 0.706 -1.686; C 1.112 -0.702 -1.628; C 2.391 -1.414 -1.230; C 2.405 -1.743 0.266; C 1.618 -0.743 1.075; C 1.736 0.662 0.962; H 3.599 0.703 -0.103; H 3.093 2.256 0.503; H 2.841 1.737 -2.107; H 1.628 2.671 -1.256; H 0.255 1.103 -2.381; H 0.450 -1.269 -2.279; H 2.489 -2.335 -1.808; H 3.252 -0.799 -1.499; H 3.434 -1.825 0.639; H 1.945 -2.722 0.420; H 1.255 -1.125 2.028; H 1.448 1.242 1.836"}}, {"species": "H2", "name": "hydrogen", "formula": "H2", "smiles": "[H][H]", "spin": "singlet"}, {"species": "IrH(cod)", "name": "(1,5-cyclooctadiene)hydridoiridium", "formula": "C8H13Ir", "spin": "singlet", "spins_tried": ["singlet", "triplet"], "starts_relaxed": {"by the learned potential": 46, "by DFT, until clearly higher": 3}, "in_PBE0-D3(BJ)": {"bonds_to_the_centre": [{"ligand": "H", "count": 1, "distances_Å": {"Ir–H": 1.63}, "bond_order": 0.69, "relaxed_force_constant_N_per_m": 239, "ligand's_intrinsic_charge_e": -0.3}, {"ligand": "cod", "count": 1, "binds": "by 4 of its 4 possible donor atoms", "distances_Å": {"Ir–C": [2.034, 2.036, 2.142, 2.17]}, "sum_of_those_bonds'_orders": 2.44, "ligand's_intrinsic_charge_e": -0.18}], "angles_degrees": {"H–Ir–cod": [136]}, "centre's_charge_e": {"intrinsic": 0.48, "Bader": 0.39}, "dipole_moment_D": 1.94, "highest_filled_level_eV": -5.77, "orbital_gap_eV": 4.04, "zero_point_energy_kJ_per_mol": 500.0, "entropy_at_298_K_J_per_mol_K": 384, "strongest_harmonic_infrared_bands_[cm⁻¹,km/mol]": [[2064, 292], [3022, 75], [3067, 66], [3105, 50], [3128, 44]], "atoms_Å": "Ir 0.000 0.000 0.000; H -0.891 0.044 -1.364; C 0.561 1.829 2.297; C 0.890 2.667 1.054; C 0.480 1.966 -0.230; C 1.383 1.125 -0.980; C 2.792 0.808 -0.557; C 2.893 0.365 0.911; C 1.637 -0.329 1.386; C 0.589 0.345 2.030; H 1.239 2.091 3.118; H -0.444 2.082 2.640; H 1.957 2.898 1.015; H 0.377 3.627 1.121; H -0.281 2.487 -0.806; H 1.235 1.092 -2.056; H 3.149 0.000 -1.201; H 3.452 1.664 -0.748; H 3.098 1.224 1.553; H 3.746 -0.305 1.026; H 1.723 -1.399 1.566; H -0.053 -0.251 2.680"}}, {"species": "Hthd", "name": "2,2,6,6-tetramethyl-3,5-heptanedione (enol)", "formula": "C11H20O2", "smiles": "CC(C)(C)C(=O)/C=C(\\O)C(C)(C)C", "spin": "singlet"}], "run_times": ["search over shapes, conformers and spins, with the learned potential OrbMol-v2, 4 runs (2 to 53 atoms): 10 to 1,258 s each on 4 vCPUs (AMD EPYC).", "PBE0-D3(BJ) relaxations and vibrations, in the DFT code (53 atoms): 1,210 s on 32 vCPUs (AMD EPYC).", "single points in four functionals, with PBE0's charges and bond orders, in the DFT code, 3 runs (53 to 55 atoms): 616 to 756 s each on 32 vCPUs (AMD EPYC).", "PBE0-D3(BJ) relaxations and vibrations, in the DFT code (2 atoms): 3 s on 4 vCPUs (AMD EPYC).", "single points in four functionals, with PBE0's charges and bond orders, in the DFT code, 2 runs (2 atoms): 7 to 10 s each on 4 vCPUs (AMD EPYC).", "PBE0-D3(BJ) relaxations and vibrations, in the DFT code (22 atoms): 439 s on 8 vCPUs (AMD EPYC).", "single points in four functionals, with PBE0's charges and bond orders, in the DFT code (22 atoms): 618 s on 8 vCPUs (AMD EPYC).", "PBE0-D3(BJ) relaxations and vibrations, in the DFT code (33 atoms): 122 s on 16 vCPUs (AMD EPYC).", "single points in four functionals, with PBE0's charges and bond orders, in the DFT code (33 atoms): 116 s on 16 vCPUs (AMD EPYC).", "PBE0 single points without and with spin–orbit coupling, in the DFT code, 3 runs (53 to 55 atoms): 90 to 111 s each on 16 vCPUs (AMD EPYC).", "PBE0 single points without and with spin–orbit coupling, in the DFT code, 2 runs (2 atoms): 3 s each on 4 vCPUs (AMD EPYC).", "PBE0 single points without and with spin–orbit coupling, in the DFT code, 2 runs (22 to 33 atoms): 22 to 37 s each on 8 vCPUs (AMD EPYC).", "search for the saddle point, with the learned potential OrbMol-v2 (55 atoms): 2,304 s on 4 vCPUs (AMD EPYC).", "PBE0-D3(BJ) saddle search and vibrations, in the DFT code (55 atoms): 115 s on 32 vCPUs (AMD EPYC).", "ωB97M-V saddle search, relaxations and vibrations, in the DFT code (55 atoms): 158 s on one H200."]}